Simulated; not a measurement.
{"material": "amorphous Al₀.₈Ca₀.₂O₁.₄ on monolayer WSe₂", "family": "amorphous insulators on monolayer channels", "design": {"channel": "WSe2", "host": "Al", "guest": "Ca", "share": 0.2, "nitrogen": 0}, "what": "one periodic stack of amorphous Al₀.₈Ca₀.₂O₁.₄ and monolayer WSe₂, with two interfaces", "formula": "Al48Ca12W12H8O88Se24", "method": "A stack is periodic, with one perfect trigonal prismatic sheet of 12 formula units between the two faces of a film of the insulator. The film was melted and quenched alone by the learned potential PET-MAD, with every mass set to 25 u, and four hydrogens on each face, which extra anions balance (two H₂O in an oxide). Restraints kept it within 21 Å, the anions apart, and each hydrogen on an anion near its face. That potential, with D3's dispersion, laid the sheet on the film and set the stack's height. Then r²SCAN+rVV10 relaxed its atoms for up to about eight steps at Γ, and r²SCAN at one other k-point lined up the sheet and the film's middle by the potentials at their atoms. The insulator's edges are medians over 6 cells of the glass alone, which PET-MAD quenched and r²SCAN relaxed. They are from PBE0 with 1/ε∞ of exact exchange, in one snapshot of PET-MAD's zero-point and 300 K vibrations. The sheet is cut from the 2H crystal, as r²SCAN+rVV10 relaxes that. Its edges are the free sheet's in HSE06, each moved as spin–orbit coupling moves r²SCAN's. The code is our DFT code, but for the crystal, the spin–orbit shifts and the glass's ε∞, which are VASP's.", "check_against_measurements": {"summary": "This method failed its check, against 20 barriers for holes by photoemission on MoS₂ and WS₂ of one or more layers. A change of insulator was 1.31 eV off (root mean square), where 0.5 was allowed and predicting no change gives 1.28. The values were 1.0 eV off, and the worst, one each of TiO₂ and ZnO, 2.5 eV. Three changes of channel on silica were 0.95 eV off, against 0.57. Six conduction edges by internal photoemission were from 0.4 eV too low to 1.4 eV too high. These figures are from before hydrogen was tethered to the anions in the melt. The channel's gap, which the barrier for electrons subtracts, is unchecked, as are the density, the permittivity and the bonds.", "properties": {}}, "caveats": ["The barriers rest on the dipoles of the film's faces, which the potential and the assumed amount of hydrogen set, and the standard errors leave that out. The potential feels no long-range field, and nothing keeps a film unpolarised. So a stack's barriers are for the film's middle, between faces whose own can differ by 2 eV. An insulator that is grown on a sheet may meet it quite differently, and its screening of the sheet's gap isn't included.", "A stack has a gap if r²SCAN gives it over 0.3 eV at its one k-point. The others are averaged in, and the mean is unsound if they are the majority.", "By our own rule, a cell is partly crystallised if its cations' strongest Bragg peak is over half a perfect crystal's. Glassy ones have 0.15 to 0.4 of it, and some lie between.", "The hybrid's gaps of these glasses can miss those of real films by about 2 eV either way. Silica's is 9.9 eV against a measured 8.9 (Afanas'ev and Stesmans, 2000).", "The quick quench leaves defects in some films, such as molecules of water, or silicon with under four anions."], "this_stack": {"electron_barrier_ev": 1.945, "hole_barrier_ev": 3.269, "r2scan_gap_at_one_k_point_ev": 2.242}, "mean_of_all_stacks": {"electron_barrier_ev": 1.99, "hole_barrier_ev": 3.234, "percent_with_a_gap": 100.0}, "partly_crystallised": false, "strongest_bragg_peak_of_the_cations": 0.176, "closest_pair_across_without_hydrogen": {"atoms": "Se–Al", "angstrom": 2.7}, "hydrogens_on_no_anion": 0, "oxygens_with_two_or_more_hydrogens": 0, "quench_ps": 14.1, "structure_from_learned_potential": {"lattice_angstrom": [[11.424, 0.0, 0.0], [-5.712, 9.894, 0.0], [0.0, 0.0, 25.06]], "sites_fractional": [["W", 0.1872, 0.7148, 0.0632], ["Se", 0.8538, 0.3828, 0.9987], ["Se", 0.8534, 0.3822, 0.1304], ["W", 0.3544, 0.0483, 0.063], ["Se", 0.021, 0.7164, 0.9981], ["Se", 0.0215, 0.7156, 0.1305], ["W", 0.1874, 0.2166, 0.0631], ["Se", 0.8561, 0.8828, 0.9972], ["Se", 0.8535, 0.8819, 0.13], ["W", 0.3534, 0.5499, 0.0621], ["Se", 0.0203, 0.216, 0.9969], ["Se", 0.0212, 0.2159, 0.1299], ["W", 0.5187, 0.8809, 0.0621], ["Se", 0.1852, 0.5479, 0.9962], ["Se", 0.1887, 0.5496, 0.1299], ["W", 0.5204, 0.3831, 0.0627], ["Se", 0.1869, 0.0484, 0.9971], ["Se", 0.1906, 0.0519, 0.1297], ["W", 0.6878, 0.7164, 0.0631], ["Se", 0.3533, 0.382, 0.9961], ["Se", 0.3543, 0.3853, 0.1282], ["W", 0.8555, 0.0491, 0.0636], ["Se", 0.5214, 0.7155, 0.9957], ["Se", 0.52, 0.7164, 0.1282], ["W", 0.6864, 0.2158, 0.0641], ["Se", 0.3523, 0.8812, 0.9959], ["Se", 0.3542, 0.8809, 0.1285], ["W", 0.8539, 0.5499, 0.0642], ["Se", 0.5204, 0.2149, 0.9969], ["Se", 0.52, 0.2169, 0.1292], ["W", 0.0214, 0.8826, 0.0644], ["Se", 0.6882, 0.5497, 0.9971], ["Se", 0.6857, 0.5492, 0.1297], ["W", 0.0213, 0.3826, 0.0639], ["Se", 0.6881, 0.0489, 0.9981], ["Se", 0.6854, 0.0469, 0.1294], ["O", 0.4846, 0.0308, 0.7357], ["O", 0.1437, 0.9955, 0.705], ["Al", 0.6685, 0.131, 0.7297], ["Al", 0.4254, 0.9241, 0.2703], ["O", 0.9313, 0.3962, 0.8811], ["O", 0.3718, 0.2745, 0.2367], ["Al", 0.2601, 0.2361, 0.5173], ["Al", 0.4483, 0.0023, 0.6178], ["Al", 0.9089, 0.5849, 0.7411], ["Al", 0.2214, 0.9701, 0.5738], ["Al", 0.4115, 0.8475, 0.719], ["O", 0.5935, 0.6359, 0.5303], ["O", 0.012, 0.1767, 0.3066], ["Al", 0.9412, 0.5646, 0.5714], ["O", 0.5307, 0.291, 0.4954], ["O", 0.2335, 0.7897, 0.7147], ["O", 0.6806, 0.3644, 0.8854], ["O", 0.2792, 0.1974, 0.3558], ["O", 0.6808, 0.7378, 0.7586], ["Ca", 0.2523, 0.6317, 0.3084], ["O", 0.1006, 0.1279, 0.8396], ["Al", 0.1821, 0.0818, 0.4091], ["O", 0.4519, 0.6525, 0.8492], ["Al", 0.4741, 0.1269, 0.517], ["O", 0.4151, 0.6856, 0.7247], ["O", 0.5899, 0.0594, 0.2979], ["O", 0.3725, 0.4158, 0.5117], ["Al", 0.1645, 0.8325, 0.4592], ["Ca", 0.4513, 0.0288, 0.3811], ["Al", 0.7699, 0.7269, 0.6212], ["O", 0.7258, 0.8861, 0.2575], ["O", 0.8916, 0.6526, 0.8853], ["Al", 0.4328, 0.5542, 0.564], ["O", 0.8246, 0.1392, 0.4315], ["O", 0.8711, 0.8193, 0.6765], ["O", 0.9383, 0.5698, 0.501], ["O", 0.9744, 0.0969, 0.6624], ["Al", 0.8541, 0.6405, 0.443], ["O", 0.8716, 0.6695, 0.5873], ["O", 0.8295, 0.4018, 0.6031], ["O", 0.9268, 0.9906, 0.7697], ["O", 0.2511, 0.9683, 0.8007], ["Al", 0.4032, 0.3869, 0.7709], ["O", 0.107, 0.8605, 0.5189], ["O", 0.2536, 0.9806, 0.4242], ["O", 0.3927, 0.6856, 0.5579], ["O", 0.6161, 0.714, 0.4251], ["Al", 0.5641, 0.735, 0.2608], ["O", 0.2188, 0.7164, 0.4797], ["O", 0.528, 0.0499, 0.4696], ["Al", 0.8783, 0.3099, 0.4426], ["Al", 0.5565, 0.6618, 0.7086], ["O", 0.6971, 0.5111, 0.4697], ["Ca", 0.7985, 0.0439, 0.329], ["Al", 0.4194, 0.9867, 0.8031], ["O", 0.5315, 0.4386, 0.5883], ["O", 0.043, 0.9835, 0.3684], ["Ca", 0.7364, 0.1876, 0.8925], ["O", 0.3354, 0.6433, 0.3896], ["Al", 0.856, 0.8268, 0.7467], ["O", 0.5857, 0.9274, 0.3904], ["O", 0.2912, 0.4446, 0.29], ["O", 0.117, 0.6299, 0.5858], ["O", 0.8192, 0.399, 0.4051], ["Ca", 0.6149, 0.8645, 0.5856], ["Al", 0.8435, 0.4884, 0.8691], ["O", 0.0537, 0.4238, 0.4477], ["O", 0.5493, 0.3831, 0.7938], ["O", 0.9742, 0.7579, 0.757], ["O", 0.9713, 0.2676, 0.7898], ["Al", 0.9462, 0.8224, 0.5462], ["O", 0.9787, 0.5101, 0.7001], ["Ca", 0.1803, 0.5774, 0.6648], ["O", 0.3036, 0.8616, 0.3215], ["Al", 0.0615, 0.5788, 0.4569], ["Al", 0.666, 0.3464, 0.4472], ["Al", 0.75, 0.2482, 0.5639], ["O", 0.5283, 0.5882, 0.2276], ["O", 0.5569, 0.2651, 0.3885], ["Al", 0.5586, 0.456, 0.5167], ["Al", 0.8725, 0.0899, 0.8051], ["Al", 0.613, 0.3825, 0.7289], ["O", 0.1485, 0.0146, 0.2683], ["O", 0.9031, 0.5057, 0.8013], ["O", 0.1317, 0.2265, 0.5587], ["O", 0.5658, 0.6971, 0.3297], ["O", 0.6931, 0.9197, 0.4971], ["Al", 0.2993, 0.1037, 0.234], ["Al", 0.6095, 0.5955, 0.373], ["O", 0.3389, 0.9031, 0.5628], ["O", 0.4933, 0.483, 0.7114], ["O", 0.4644, 0.4548, 0.4039], ["Al", 0.44, 0.3905, 0.6472], ["Al", 0.9956, 0.418, 0.8163], ["O", 0.552, 0.4421, 0.3132], ["O", 0.0339, 0.7015, 0.4175], ["Al", 0.3415, 0.6212, 0.7937], ["O", 0.7796, 0.6268, 0.3767], ["O", 0.6106, 0.698, 0.6421], ["Al", 0.6555, 0.0122, 0.4512], ["Al", 0.6973, 0.7671, 0.4866], ["O", 0.0664, 0.947, 0.5966], ["O", 0.7603, 0.5175, 0.7001], ["Ca", 0.2724, 0.4438, 0.4286], ["Al", 0.5081, 0.7511, 0.3864], ["Al", 0.8186, 0.3812, 0.677], ["Ca", 0.6272, 0.8561, 0.8247], ["O", 0.8628, 0.7833, 0.48], ["Al", 0.4518, 0.3243, 0.3646], ["O", 0.8175, 0.8594, 0.5715], ["O", 0.2953, 0.4473, 0.7818], ["Al", 0.2672, 0.7263, 0.5477], ["O", 0.7059, 0.2984, 0.7376], ["O", 0.7181, 0.0402, 0.768], ["Al", 0.3144, 0.1403, 0.6894], ["Al", 0.1503, 0.8686, 0.7434], ["O", 0.0053, 0.5993, 0.2948], ["O", 0.2984, 0.2087, 0.7587], ["O", 0.164, 0.1771, 0.4587], ["Al", 0.2448, 0.1186, 0.8222], ["O", 0.4939, 0.9018, 0.6535], ["Ca", 0.1042, 0.2205, 0.7383], ["O", 0.3154, 0.1191, 0.5354], ["Al", 0.0145, 0.9717, 0.658], ["O", 0.0648, 0.3472, 0.6485], ["O", 0.7635, 0.2905, 0.4958], ["Al", 0.4356, 0.4374, 0.2617], ["O", 0.7784, 0.2009, 0.671], ["O", 0.4894, 0.276, 0.6817], ["O", 0.408, 0.826, 0.7979], ["O", 0.324, 0.0379, 0.6369], ["O", 0.1656, 0.5704, 0.8098], ["O", 0.263, 0.2477, 0.6578], ["O", 0.3945, 0.0274, 0.2289], ["O", 0.5728, 0.1332, 0.5764], ["Ca", 0.9349, 0.0899, 0.5101], ["O", 0.3342, 0.4725, 0.6213], ["O", 0.4375, 0.7806, 0.2555], ["Ca", 0.0895, 0.8242, 0.3296], ["O", 0.8391, 0.1597, 0.5733], ["O", 0.5329, 0.1169, 0.843], ["O", 0.367, 0.2209, 0.8668], ["Al", 0.1818, 0.3136, 0.618], ["O", 0.7928, 0.0377, 0.8667], ["Ca", 0.7736, 0.4638, 0.3281], ["Al", 0.5324, 0.2732, 0.8503], ["Al", 0.9103, 0.1938, 0.6379], ["Al", 0.1098, 0.1049, 0.3151], ["H", 0.605, 0.1293, 0.2727], ["H", 0.0046, 0.6001, 0.2563], ["H", 0.2051, 0.36, 0.2887], ["H", 0.7825, 0.9065, 0.2266], ["H", 0.4429, 0.5732, 0.8662], ["H", 0.8433, 0.6716, 0.912], ["H", 0.1203, 0.1802, 0.8719], ["H", 0.1572, 0.6472, 0.8201]]}, "structure_after_r2scan": {"lattice_angstrom": [[11.424, 0.0, 0.0], [-5.712, 9.894, 0.0], [0.0, 0.0, 25.06]], "sites_fractional": [["W", 0.2339, 0.747, 0.0645], ["Se", 0.9006, 0.4156, 0.9993], ["Se", 0.901, 0.4146, 0.1321], ["W", 0.4021, 0.0798, 0.0648], ["Se", 0.0673, 0.7479, 0.9987], ["Se", 0.0687, 0.7471, 0.1325], ["W", 0.2345, 0.2495, 0.0643], ["Se", 0.9022, 0.9144, 0.9984], ["Se", 0.9001, 0.914, 0.1321], ["W", 0.4014, 0.5816, 0.0637], ["Se", 0.0674, 0.2479, 0.9976], ["Se", 0.0687, 0.2482, 0.132], ["W", 0.5665, 0.9129, 0.0636], ["Se", 0.2326, 0.5799, 0.9976], ["Se", 0.2352, 0.5808, 0.1313], ["W", 0.5665, 0.414, 0.0647], ["Se", 0.2335, 0.0797, 0.9988], ["Se", 0.2357, 0.0824, 0.1304], ["W", 0.7339, 0.7483, 0.0649], ["Se", 0.4011, 0.4144, 0.997], ["Se", 0.4004, 0.4164, 0.1303], ["W", 0.9032, 0.0816, 0.0652], ["Se", 0.5686, 0.7476, 0.9969], ["Se", 0.5664, 0.7483, 0.1305], ["W", 0.7334, 0.2486, 0.0657], ["Se", 0.3996, 0.9135, 0.997], ["Se", 0.4019, 0.9122, 0.1302], ["W", 0.9008, 0.582, 0.0656], ["Se", 0.5664, 0.2463, 0.9984], ["Se", 0.5665, 0.2478, 0.132], ["W", 0.0667, 0.9127, 0.0658], ["Se", 0.734, 0.5813, 0.9988], ["Se", 0.7324, 0.5808, 0.132], ["W", 0.0673, 0.4135, 0.065], ["Se", 0.7359, 0.0817, 0.9996], ["Se", 0.7332, 0.0795, 0.1313], ["O", 0.4582, 0.0452, 0.7309], ["O", 0.1375, 0.9919, 0.7094], ["Al", 0.6415, 0.1304, 0.7216], ["Al", 0.4218, 0.9203, 0.2707], ["O", 0.9315, 0.3949, 0.8728], ["O", 0.3702, 0.2737, 0.236], ["Al", 0.2408, 0.2202, 0.5185], ["Al", 0.4321, 0.9872, 0.6186], ["Al", 0.8927, 0.5879, 0.7356], ["Al", 0.2068, 0.9571, 0.5742], ["Al", 0.3952, 0.8402, 0.7233], ["O", 0.5684, 0.6214, 0.5281], ["O", 0.0042, 0.174, 0.3065], ["Al", 0.9283, 0.5511, 0.5707], ["O", 0.5193, 0.2812, 0.498], ["O", 0.2159, 0.78, 0.7218], ["O", 0.6903, 0.3842, 0.8856], ["O", 0.2664, 0.1906, 0.3568], ["O", 0.6648, 0.7329, 0.7616], ["Ca", 0.2475, 0.6274, 0.3083], ["O", 0.1023, 0.1147, 0.8379], ["Al", 0.1662, 0.0709, 0.4089], ["O", 0.4226, 0.6427, 0.8485], ["Al", 0.4599, 0.1158, 0.5176], ["O", 0.3972, 0.6707, 0.7286], ["O", 0.5833, 0.0534, 0.3003], ["O", 0.3505, 0.3985, 0.5107], ["Al", 0.1497, 0.8218, 0.4597], ["Ca", 0.4399, 0.0186, 0.3821], ["Al", 0.7602, 0.7068, 0.6296], ["O", 0.7244, 0.8795, 0.2621], ["O", 0.9278, 0.6629, 0.887], ["Al", 0.4102, 0.5326, 0.5651], ["O", 0.8115, 0.1253, 0.4322], ["O", 0.8632, 0.8236, 0.6792], ["O", 0.9235, 0.5581, 0.5004], ["O", 0.9841, 0.1018, 0.6602], ["Al", 0.841, 0.63, 0.4445], ["O", 0.8612, 0.6543, 0.5907], ["O", 0.8165, 0.3856, 0.5999], ["O", 0.9008, 0.9888, 0.768], ["O", 0.2476, 0.9672, 0.8071], ["Al", 0.4021, 0.3728, 0.7749], ["O", 0.0913, 0.8483, 0.5196], ["O", 0.2358, 0.9672, 0.4225], ["O", 0.3741, 0.6686, 0.5619], ["O", 0.6073, 0.7056, 0.4247], ["Al", 0.5602, 0.7309, 0.2617], ["O", 0.2054, 0.7059, 0.4799], ["O", 0.5127, 0.0364, 0.4707], ["Al", 0.8643, 0.2968, 0.4424], ["Al", 0.5427, 0.6517, 0.7115], ["O", 0.6829, 0.5002, 0.4704], ["Ca", 0.7941, 0.0362, 0.3332], ["Al", 0.4214, 0.0034, 0.8015], ["O", 0.5055, 0.4325, 0.588], ["O", 0.0291, 0.9771, 0.3666], ["Ca", 0.7355, 0.1985, 0.8928], ["O", 0.3242, 0.6333, 0.3903], ["Al", 0.8403, 0.8231, 0.7488], ["O", 0.5735, 0.9166, 0.3917], ["O", 0.2876, 0.4418, 0.2892], ["O", 0.1025, 0.6153, 0.5848], ["O", 0.8044, 0.3859, 0.405], ["Ca", 0.5996, 0.8408, 0.5878], ["Al", 0.8543, 0.4981, 0.8658], ["O", 0.0397, 0.4128, 0.4475], ["O", 0.5631, 0.3919, 0.7892], ["O", 0.9613, 0.7581, 0.7599], ["O", 0.9499, 0.2599, 0.7784], ["Al", 0.9297, 0.8065, 0.5493], ["O", 0.9643, 0.5145, 0.6941], ["Ca", 0.1702, 0.5646, 0.6624], ["O", 0.2974, 0.8551, 0.3211], ["Al", 0.0482, 0.5681, 0.4565], ["Al", 0.6523, 0.3353, 0.4483], ["Al", 0.7338, 0.2291, 0.5625], ["O", 0.529, 0.5858, 0.2281], ["O", 0.5399, 0.2517, 0.3911], ["Al", 0.5406, 0.4454, 0.5158], ["Al", 0.834, 0.0867, 0.7941], ["Al", 0.6119, 0.3965, 0.7207], ["O", 0.1442, 0.0137, 0.2677], ["O", 0.8891, 0.5029, 0.795], ["O", 0.1145, 0.2068, 0.5613], ["O", 0.552, 0.6854, 0.3301], ["O", 0.679, 0.9062, 0.4987], ["Al", 0.2977, 0.1029, 0.2353], ["Al", 0.5988, 0.5852, 0.3733], ["O", 0.3223, 0.8872, 0.5645], ["O", 0.4743, 0.4726, 0.7133], ["O", 0.4534, 0.4459, 0.4053], ["Al", 0.4178, 0.3806, 0.6484], ["Al", 0.9794, 0.4117, 0.8058], ["O", 0.5444, 0.4356, 0.3153], ["O", 0.0205, 0.6912, 0.4179], ["Al", 0.3188, 0.5828, 0.7913], ["O", 0.7687, 0.6173, 0.3781], ["O", 0.5987, 0.6848, 0.6459], ["Al", 0.6411, 0.9991, 0.4529], ["Al", 0.6818, 0.7531, 0.4875], ["O", 0.0529, 0.9312, 0.5989], ["O", 0.7463, 0.5516, 0.6982], ["Ca", 0.2591, 0.4321, 0.428], ["Al", 0.4971, 0.7408, 0.3872], ["Al", 0.8273, 0.3633, 0.6709], ["Ca", 0.6037, 0.8493, 0.8243], ["O", 0.8483, 0.7715, 0.4823], ["Al", 0.4406, 0.3157, 0.3658], ["O", 0.7981, 0.8351, 0.5754], ["O", 0.2793, 0.415, 0.7866], ["Al", 0.2528, 0.7126, 0.5477], ["O", 0.7044, 0.3085, 0.7244], ["O", 0.6804, 0.0303, 0.7595], ["Al", 0.3171, 0.132, 0.692], ["Al", 0.1398, 0.8667, 0.7508], ["O", 0.9995, 0.5973, 0.2954], ["O", 0.3065, 0.1976, 0.7609], ["O", 0.1436, 0.1602, 0.4598], ["Al", 0.255, 0.1224, 0.8268], ["O", 0.4766, 0.8903, 0.6579], ["Ca", 0.0982, 0.1936, 0.747], ["O", 0.2996, 0.1042, 0.5344], ["Al", 0.0126, 0.967, 0.6603], ["O", 0.0368, 0.3378, 0.6435], ["O", 0.7483, 0.2758, 0.4951], ["Al", 0.4336, 0.4354, 0.2623], ["O", 0.7626, 0.1803, 0.6669], ["O", 0.4842, 0.2776, 0.6776], ["O", 0.4154, 0.8489, 0.7958], ["O", 0.311, 0.0285, 0.6364], ["O", 0.1498, 0.5546, 0.7918], ["O", 0.2499, 0.2346, 0.6628], ["O", 0.3904, 0.0244, 0.2298], ["O", 0.5574, 0.1177, 0.5768], ["Ca", 0.921, 0.0718, 0.509], ["O", 0.3061, 0.4523, 0.6229], ["O", 0.4355, 0.7784, 0.2549], ["Ca", 0.0849, 0.8211, 0.3293], ["O", 0.8223, 0.1398, 0.5707], ["O", 0.5381, 0.1361, 0.8399], ["O", 0.3811, 0.2524, 0.8631], ["Al", 0.1541, 0.2863, 0.6234], ["O", 0.7704, 0.0445, 0.8585], ["Ca", 0.7708, 0.4618, 0.3283], ["Al", 0.5461, 0.2946, 0.8482], ["Al", 0.8945, 0.1733, 0.6347], ["Al", 0.1016, 0.1014, 0.3144], ["H", 0.6011, 0.1272, 0.2767], ["H", 0.9988, 0.5948, 0.2569], ["H", 0.2009, 0.3585, 0.2865], ["H", 0.7834, 0.9063, 0.2316], ["H", 0.413, 0.5723, 0.8723], ["H", 0.8786, 0.6937, 0.9081], ["H", 0.0936, 0.1597, 0.8687], ["H", 0.1498, 0.6375, 0.7831]]}, "definitions": "The barrier for holes is the channel's valence edge less the insulator's, and that for electrons is the insulator's conduction edge less the channel's. By our own rule, the glass's valence edge passes over one filled level for every 20 anions, which in oxides usually puts it 0.2 to 0.7 eV under the highest, and with nitrogen can put it further. Its conduction edge passes over up to as many empty levels that are spread over fewer than ten atoms.", "run_times": ["r²SCAN and HSE06 on the channel in our DFT code, 2 runs (3 to 12 atoms): 24 to 45 s each on 16 vCPUs (AMD EPYC, Intel Xeon).", "melt, quench and vibrations of the glass with PET-MAD, 6 runs (120 atoms): 2,624 to 3,227 s each on 4 vCPUs (AMD EPYC).", "r²SCAN relaxation of the glass in our DFT code, 6 runs (120 atoms): 98 to 275 s each on 16 vCPUs (AMD EPYC).", "levels of the glass in our DFT code, once with HSE06 and twice with dielectric-dependent PBE0, 6 runs (120 atoms): 168 to 495 s each on 16 vCPUs (AMD EPYC, Intel Xeon).", "melt and quench of the film with PET-MAD, 16 runs (156 atoms): 1,001 to 3,223 s each on 4 vCPUs (AMD EPYC, Intel Xeon).", "relaxation of the sheet on the film with PET-MAD and D3, 16 runs (192 atoms): 408 to 915 s each on 4 vCPUs (AMD EPYC, Intel Xeon).", "r²SCAN+rVV10 relaxation of the stack in our DFT code, 16 runs (192 atoms): 63 to 142 s each on 16 vCPUs (AMD EPYC, Intel Xeon)."]}